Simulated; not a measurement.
{"property": "binding energies and charge levels of a defect pair", "host": "rock-salt MgO", "formula": "MgO", "space_group": "Fm-3m", "defect": "Sc on a site of Mg next to a vacancy of O", "symbol": "Sc_Mg–v_O", "method": "The defects' values and the gaps are calculated by DFT, and not measured. The main ones are the hybrid HSE06's, with PBE0's and r²SCAN's beside them where those were obtained. The program is the DFT code, a plane-wave PAW code, at 420 eV, with one mean-value k-point in each supercell. In every functional the cell is held at r²SCAN's lattice, and the host's sites and the distances between them are r²SCAN's. At each charge r²SCAN relaxed many starts in the small cell (sites, bonds made or broken, spins and random moves), and the best of those in the main cell. HSE06 then relaxed the best few at the charges that might be stable, with further starts where a carrier might settle on one atom. PBE0, whose gap is wider, relaxed HSE06's lowest states again. Charged cells have Kumagai and Oba's correction (Phys. Rev. B 89, 195205), by our own code, with the static permittivity. Band edges are the perfect crystal's in the same functional, a hybrid's from a coarse mesh plus r²SCAN's change to a fine one, and they aren't shifted to the measured gap. As a check of the size, r²SCAN's lowest structures were relaxed again in the large cell. There is no spin–orbit coupling, dispersion term or vibrational energy. Each run's spin is collinear and fixed. Open shells with no net spin were tried only on dangling bonds in a covalent crystal, or where some moments had turned over by themselves. Holes on separate anions were mostly tried only with parallel spins, so their net spin is undecided.", "known_error": "Against 60 measured levels of pairs, most of them in Si and none a deep one in an oxide, this method's HSE06 missed by 0.09 eV on average and by at most 0.42, so close levels or spins may be in the wrong order, and 14 of the 60 came out metastable or at or beyond a band's edge. Against 18 measured binding energies HSE06 missed by 0.21 eV on average and by at most 0.74, nearly always binding too strongly. Other functionals' values weren't checked against measurements. Levels in wide-gap oxides and nitrides are probably less sure, since they move with the share of exact exchange. The large cell moved about 95% of r²SCAN's levels and bindings by 0.09 eV or less, though it tends to move a layered host's further. Searching 61 defects again, with three times the random moves, found a lower state in HSE06 for 5 of them, by 0.2 to 0.5 eV, and at 7 of 183 stable charges.", "definitions": "The two parts are nearest neighbours of their kinds of site, and an interstitial lies beside its partner or on an atom beside it. A binding energy is the separate parts' energy less the pair's, so it's positive where they attract. At a fixed charge the parts share it in the cheapest way that their counted states allow, which may leave a hole (h⁺) or an electron (e⁻) to the crystal. At a given Fermi level each has its own stable charge, and electrons come and go at that level. A neutral defect is the lowest of its neutral state and its charged ones with their carriers given to the crystal, at the band's edge or self-trapped. Each charge has the lowest sites, shape and spin that were found for it, so a level may join states on unlike sites. Levels are thermodynamic. Stable charges, structures and unlabelled values are HSE06's. A level at or just beyond an edge is of a localised state, and may lie inside the real gap, above all where HSE06's is too narrow. Another functional's values are for the same charges, from its own valence band, and may lie outside its own gap. They're left out where no such state was obtained in it, or its lowest isn't counted. A state isn't counted if a carrier has over 30% of its weight spread on the far half of the atoms, so shallow, hydrogen-like levels are missing, and such a donor or acceptor shows as charged across the gap. Nor is one in which the host breaks down at an extreme charge, by joining its anions with more holes than the parts bring or by further atoms leaving their sites, though most that have a milder charge's shape do count, as do most pairs with v_O at +2. Such states weren't searched in full. A state's energy is its cell's less the perfect cell's, with its electrons exchanged at the valence band's top and no reservoir for its atoms. Its nearest atoms are in Å from its middle. An atom's moment is the spin in its share of the cell, which can be a neighbour's dangling bond's. A small v is a vacancy.", "notes_with_values_in_HSE06_unless_they_name_another_method": [], "band_gap_eV": {"HSE06": 6.54, "PBE0": 7.28, "r2SCAN": 5.68}, "binding_energies": {"at_fixed_charge": [{"reaction": "Sc_Mg(+1) + v_O(+2) → Sc_Mg–v_O(+3)", "binding_eV": {"HSE06": -1.28, "PBE0": -1.28, "r2SCAN": -1.26, "r2SCAN_in_the_large_cell": -1.24}}, {"reaction": "Sc_Mg(+1) + v_O(+1) → Sc_Mg–v_O(+2)", "binding_eV": {"HSE06": -0.63, "PBE0": -0.63, "r2SCAN": -0.62, "r2SCAN_in_the_large_cell": -0.6}}, {"reaction": "Sc_Mg(+1) + v_O(0) → Sc_Mg–v_O(+1)", "binding_eV": {"HSE06": -0.01, "PBE0": -0.01, "r2SCAN": 0.01, "r2SCAN_in_the_large_cell": 0.01}}, {"reaction": "Sc_Mg(0) + v_O(0) → Sc_Mg–v_O(0)", "binding_eV": {"HSE06": 0.54, "PBE0": 0.54, "r2SCAN": 0.64, "r2SCAN_in_the_large_cell": 0.64}}], "by_fermi_level_in_HSE06": [{"fermi_level": "the valence band's top", "reaction": "Sc_Mg(+1) + v_O(+2) → Sc_Mg–v_O(+3)", "binding_eV": {"HSE06": -1.28}}, {"fermi_level": "mid-gap", "reaction": "Sc_Mg(+1) + v_O(+1) + e⁻ → Sc_Mg–v_O(+1)", "binding_eV": {"HSE06": -0.52}}, {"fermi_level": "the conduction band's bottom", "reaction": "Sc_Mg(0) + v_O(0) → Sc_Mg–v_O(0)", "binding_eV": {"HSE06": 0.54}}], "between_neutral_defects_in_HSE06": {"binding_eV": {"HSE06": 0.54}, "with_their_carriers_in_the_crystal": []}, "further_apart_in_r2SCAN": {"charge": 3, "about": "Some pairings beyond nearest neighbours, on the nearest pair's kinds of site, each relaxed once at its spin, with no search. A negative energy means that it's bound more strongly.", "pairings": [{"sites_apart_Å": 3.64, "energy_above_the_nearest_pair_eV": {"r2SCAN": -0.56}}, {"sites_apart_Å": 4.7, "energy_above_the_nearest_pair_eV": {"r2SCAN": -0.64}}]}}, "stable_charges_in_HSE06": [3, 2, 1, 0], "charge_transition_levels": [{"transition": "(+3/+2)", "above_valence_band_eV": {"HSE06": 1.91, "PBE0": 2.28, "r2SCAN": 1.11, "r2SCAN_in_the_large_cell": 1.16}, "below_conduction_band_in_HSE06_eV": 4.63}, {"transition": "(+2/+1)", "above_valence_band_eV": {"HSE06": 3.16, "PBE0": 3.53, "r2SCAN": 2.46, "r2SCAN_in_the_large_cell": 2.49}, "below_conduction_band_in_HSE06_eV": 3.38}, {"transition": "(+1/0)", "above_valence_band_eV": {"HSE06": 5.72, "PBE0": 6.1, "r2SCAN": 4.92, "r2SCAN_in_the_large_cell": 4.92}, "below_conduction_band_in_HSE06_eV": 0.83}], "levels_at_or_just_beyond_an_edge_in_HSE06": [{"transition": "(0/-1)", "above_valence_band_eV": {"HSE06": 6.55, "PBE0": 6.94, "r2SCAN": 5.67, "r2SCAN_in_the_large_cell": 5.66}, "below_conduction_band_in_HSE06_eV": -0.01, "below_conduction_band_in_PBE0_eV": 0.34}], "parts_alone": {"Sc_Mg": {"stable_charges_in_HSE06": [1, 0], "charge_transition_levels": [{"transition": "(+1/0)", "above_valence_band_eV": {"HSE06": 6.27, "PBE0": 6.65, "r2SCAN": 5.56, "r2SCAN_in_the_large_cell": 5.56}, "below_conduction_band_in_HSE06_eV": 0.27}]}, "v_O": {"stable_charges_in_HSE06": [2, 1, 0], "charge_transition_levels": [{"transition": "(+2/+1)", "above_valence_band_eV": {"HSE06": 2.56, "PBE0": 2.93, "r2SCAN": 1.76, "r2SCAN_in_the_large_cell": 1.79}, "below_conduction_band_in_HSE06_eV": 3.98}, {"transition": "(+1/0)", "above_valence_band_eV": {"HSE06": 3.78, "PBE0": 4.15, "r2SCAN": 3.08, "r2SCAN_in_the_large_cell": 3.1}, "below_conduction_band_in_HSE06_eV": 2.76}]}}, "states": [{"method": "HSE06", "charge": 3, "stable_for_fermi_levels_eV": [0.0, 1.91], "net_spin_μB": 0, "structure": "One Sc lies on a 6-fold site of Mg, with 5 O at 1.93 to 2.07 Å. A 6-fold site of O is empty, 2.29 Å from the Sc.", "energy_eV": {"HSE06": 349.648}, "of_which_Kumagai_Oba_correction_eV": 1.705, "nearest_atoms": ["Sc 0.00 0.00 1.15", "O 0.00 0.00 3.08", "O -2.05 0.00 0.90", "O 2.05 0.00 0.90", "O 0.00 -2.05 0.90", "O 0.00 2.05 0.90", "Mg 0.00 0.00 -3.45", "Mg -2.32 0.00 -1.18", "Mg 2.32 0.00 -1.18", "Mg 0.00 2.32 -1.18", "Mg 0.00 -2.32 -1.18", "O -2.04 -2.04 -1.14", "O -2.04 2.04 -1.14", "O 2.04 -2.04 -1.14", "O 2.04 2.04 -1.14", "O -2.05 0.00 -3.20", "O 2.05 0.00 -3.20", "O 0.00 2.05 -3.20", "O 0.00 -2.05 -3.20", "Mg 2.17 0.00 3.12", "Mg -2.17 0.00 3.13", "Mg 0.00 -2.17 3.13", "Mg 0.00 2.17 3.13"]}, {"method": "HSE06", "charge": 2, "stable_for_fermi_levels_eV": [1.91, 3.16], "net_spin_μB": 1, "structure": "One Sc lies on a 6-fold site of Mg, with 5 O at 2.01 to 2.08 Å. A 6-fold site of O is empty, 2.20 Å from the Sc. Its largest moments, in μB, are 0.18 on Sc, 0.12 on Mg, 0.12 on Mg, 0.12 on Mg, 0.12 on Mg and 0.10 on Mg.", "energy_eV": {"HSE06": 351.563}, "of_which_Kumagai_Oba_correction_eV": 0.775, "nearest_atoms": ["Sc 0.00 0.00 1.10", "O 0.00 0.00 3.10", "O -2.07 0.00 0.98", "O 0.00 -2.07 0.98", "O 2.07 0.00 0.98", "O 0.00 2.07 0.98", "Mg 0.00 0.00 -3.32", "Mg -2.23 0.00 -1.13", "Mg 2.23 0.00 -1.13", "Mg 0.00 2.24 -1.13", "Mg 0.00 -2.24 -1.13", "O -2.07 -2.08 -1.09", "O -2.07 2.08 -1.09", "O 2.08 -2.08 -1.09", "O 2.08 2.08 -1.09", "O -2.07 0.00 -3.18", "O 2.08 0.00 -3.18", "O 0.00 2.08 -3.18", "O 0.00 -2.08 -3.18"]}, {"method": "HSE06", "charge": 1, "stable_for_fermi_levels_eV": [3.16, 5.72], "net_spin_μB": 0, "structure": "One Sc lies on a 6-fold site of Mg, with 5 O at 2.09 Å. A 6-fold site of O is empty, 2.13 Å from the Sc.", "energy_eV": {"HSE06": 354.726}, "of_which_Kumagai_Oba_correction_eV": 0.205, "nearest_atoms": ["Sc 0.00 1.06 0.00", "O -2.09 1.04 0.00", "O 0.00 3.15 0.00", "O 0.00 1.04 2.09", "O 0.00 1.04 -2.09", "O 2.09 1.04 0.00", "Mg 0.00 -3.20 0.00", "Mg 2.15 -1.10 0.00", "Mg 0.00 -1.10 2.15", "Mg 0.00 -1.10 -2.15", "Mg -2.15 -1.10 0.00"]}, {"method": "HSE06", "charge": 0, "stable_for_fermi_levels_eV": [5.72, 6.54], "net_spin_μB": 1, "structure": "One Sc lies on a 6-fold site of Mg, with 5 O at 2.12 to 2.25 Å. A 6-fold site of O is empty, 1.99 Å from the Sc. Its largest moments, in μB, are 0.66 on Sc.", "energy_eV": {"HSE06": 360.441}, "of_which_Kumagai_Oba_correction_eV": 0, "nearest_atoms": ["Sc 0.00 1.00 0.00", "Mg 0.00 -3.09 0.00", "O 0.00 1.09 -2.12", "O 0.00 1.10 2.12", "Mg 0.00 -1.03 2.13", "Mg 0.00 -1.03 -2.13", "Mg -2.14 -1.00 0.00", "Mg 2.15 -1.00 0.00", "O 2.20 1.14 0.00", "O -2.20 1.15 0.00", "O 0.00 3.25 0.00"]}, {"method": "HSE06", "charge": -1, "stable_for_fermi_levels_eV": null, "net_spin_μB": 2, "structure": "One Sc lies on a 6-fold site of Mg, with 5 O at 2.22 to 2.39 Å and 4 Mg at 2.82 Å. A 6-fold site of O is empty, 1.85 Å from the Sc. Its largest moments, in μB, are 1.02 on Sc, 0.15 on Mg, 0.15 on Mg, 0.15 on Mg and 0.15 on Mg.", "energy_eV": {"HSE06": 366.988}, "of_which_Kumagai_Oba_correction_eV": 0.164}], "search": {"charges_tried": [-3, -2, -1, 0, 1, 2, 3], "r2SCAN_relaxations_in_the_small_cell": 281, "r2SCAN_relaxations_in_the_main_cell": 16, "HSE06_relaxations": 5}, "host_crystal": {"lattice": "relaxed in r²SCAN", "primitive_cell_Å": ["2.1022 -2.1022 0.0000", "-2.1022 0.0000 -2.1022", "2.1022 2.1022 0.0000"], "atoms_Å": ["Mg 0.0000 0.0000 0.0000", "O 2.1022 0.0000 0.0000"], "static_permittivity_in_r2SCAN_xx_yy_zz": [9.8, 9.8, 9.8], "supercells": {"small": {"atoms": 78, "nearest_image_Å": 9.9}, "main": {"atoms": 160, "nearest_image_Å": 12.6, "matrix": [[1, 4, 5], [-1, -2, 3], [3, -2, -1]], "k_point": [0.23, -0.23, -0.25]}, "large": {"atoms": 350, "nearest_image_Å": 16}}}, "run_times": ["search of many r²SCAN relaxations, four at a time, in the small cell, 12 runs (77 to 78 atoms): 364 to 1,111 s each on 16 vCPUs (AMD EPYC).", "r²SCAN relaxation, in the main cell, 19 runs: 43 to 191 s each on 8 vCPUs (AMD EPYC, Intel Xeon).", "HSE06 band edges, in the primitive cell (2 atoms): 10 s on 32 vCPUs (AMD EPYC).", "r²SCAN band edges, in the primitive cell, 2 runs (2 atoms): 6 to 21 s each on 32 vCPUs (AMD EPYC).", "HSE06 relaxation, in the main cell, 6 runs: 5 to 20 s each on one H100.", "r²SCAN relaxation, in the large cell, 6 runs: 5 to 9 s each on one H100.", "PBE0 relaxation, in the main cell, 6 runs: 5 to 8 s each on one H100.", "PBE0 band edges, in the primitive cell (2 atoms): 7 s on 32 vCPUs (AMD EPYC)."]}